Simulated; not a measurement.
{"title": "A matched pair for the selective deposition of Ru: RuO₄, with OctSH as the inhibitor, on Cu(111) and on SiOCH", "precursor": "RuO₄ [ruthenium tetroxide]", "inhibitor": "OctSH [1-octanethiol]", "co-reactant": "H₂ [hydrogen]", "series": ["Selective deposition: RuO₄ [ruthenium tetroxide], after each inhibitor, on two surfaces. The first is bare Cu(111), and the second is methylated amorphous SiO₂ (a model of SiOCH), with 2.8 Si–CH₃ and 1.4 OH per nm²"], "method": "Plane-wave PAW DFT, on periodic slabs. Learned potentials quenched any glass and proposed the poses and paths, and r²SCAN+rVV10 refined the lowest, so it gives the structures, bond lengths and charges. The other functionals' energies are single points on those structures, with hybrids only where the slab has a gap. A lower pose or path may exist, and only a few sorts of first reaction were searched. On a layer those were up to three sorts at what is left of the surface, and one attack on the inhibitor.", "known_errors": "Such calculations failed our test of whether they predict a measured selectivity. A kinetic rule, which we fixed beforehand, turned their energies into a call of growth on one surface, on the other, or with no selectivity. It was right for 22 of 50 published cases (44%), where always saying “no selectivity” is right for 25. Of the 25 selective cases it got 6 and had 3 backwards, and it called 9 of the other 25 selective. Where all the functionals agreed it was right for 19 of 38. On 24 further cases it got 11, as does that same guess. This tests the slabs, the energies and that rule together, and says nothing of any one energy's accuracy. The simpler comparisons of rates that are given here weren't tested themselves, and neither they nor the methods' agreement should be read as a forecast of whether or where a film grows. Each surface is one small, ideal patch, which is taken to stay as it is. A rate is that of the most reactive site that was found, however scarce, so a face with few such sites can seem as reactive as one with many. Steps, grain boundaries, dirt, later reactions, the precursor's decomposition in the gas and the growth of nuclei are left out, so a ratio of first steps' rates isn't a film's selectivity. This method's transition states missed our check against measurements: r²SCAN+rVV10 put 18 of 19, mostly of small molecules on silicon and metals, lower against the gas than experiments do, and was off by 0.38 eV on average (76% of their mean size, or 3.7 decades in a rate at 250 °C), and rev-vdW-DF2 by 0.30 eV (59%). A second check judged r²SCAN+rVV10's mean errors by pass marks that we fixed beforehand. Its measurements are mostly of small molecules, and its desorptions mostly of weakly bound ones, near 200 K. The 55 free-energy barriers to desorption from metals were 22% off, mostly too high, which passes, but is no better than guessing one value for all (rev-vdW-DF2 was 30% off, mostly too low, and misses). Without Au and Ag r²SCAN+rVV10's error is 32%, which would miss. The 31 on bare oxides and graphite were 18% off, which passes (rev-vdW-DF2 was 29% off, and misses). The 20 prefactors of desorption were 1.5 decades off, mostly too high, which only just passes, but is no better than guessing one value for all. The 16 free-energy barriers to a first reaction on metals were 26% off, mostly too low, which misses (rev-vdW-DF2 was 26% off, mostly too low, and misses). The 14 free-energy barriers to a layer's decomposition on metals were 51% off, mostly too high, which misses, and is no better than guessing one value for all (rev-vdW-DF2 was 50% off, and misses). The worst was four times too high, in a perfect layer that left its fragments no free site, and 3 more layers gave no value. The 10 chances that a precursor reacts at a collision were 4.2 decades off, too high in 8, which misses, and is no better than guessing one value for all (rev-vdW-DF2 was 4.0 decades off, too high in 8, and misses). About half of those references are our estimates from the dose that saturates a face, whereas the calculation is for its best site. The 12 chances that H₂ or CH₄ reacts at a collision with a metal were 1.6 decades off, too high in 12, which passes (rev-vdW-DF2 was 1.0 decades off, too high in 10, and passes). The 43 full layers' densities were 27% off, which misses. On metals the outcome was right for 42 of 43 molecules that react on heating, and 18 of 27 that leave whole, which misses. Another 5 of its slowest cases hadn't ended. No rate was checked for a precursor of Mo, Ru or Hf, on a native oxide, or for any precursor on a layer. The SiOCH slab may not be in its lowest form. ", "definitions": "Energies are electronic ones, in eV, with no zero-point term. A binding energy, a top and a reaction energy count from the surface and the molecule apart, and are negative where they lie lower. A reaction's top is its highest saddle, or what stands in for one, and its products may lie higher still. Its barrier is that top above the whole molecule's bound state, as it's given. No barrier was searched between that state and the gas or a path's start, so the desorption barrier is taken as the binding's size. A reaction's values are those of the site where its path was followed, and its product may lie lower at another. A table of the fastest reaction's rates takes each method's own fastest at each temperature. But on a layer each reaction's way in from the gas was followed too, and gives the top where it's the harder step. A layer's loss counts from the intact layer, with any co-reactant apart. It's that of one of the better-held molecules, so a weaker one may go sooner, and the last ones later. A method that has no value for it is given r²SCAN+rVV10's in the fates. Those and the uptakes are a freshly dosed layer's, before any co-reactant. A star marks what is bound to the surface, and ·H a molecule or ligand that has taken up a hydrogen.", "rates": {"about": "Rates are by transition-state theory, from each named method's energies on r²SCAN+rVV10's structures, with a value for each temperature. The spread is the range of the methods' logarithms. rev-vdW-DF2 and optB88-vdW are close kin, so their agreement shows little. Gases are ideal, with their translation, rigid rotation, symmetry number and spin. Calculated vibrations are r²SCAN+rVV10's harmonic ones, of the whole molecule and of the surface's light atoms that it engages. A small imaginary one counts as real, and any under 50 cm⁻¹ is raised to that. Vibrations from the clean face are r²SCAN+rVV10's harmonic ones for the same sort of state without the inhibitor, so they leave out any entropy that crowding takes. Estimated vibrations come from a rule of ours, which turns a gas's rigid motions into soft vibrations and is fitted to calculated ones, so their prefactors are only typical ones. On 919 calculated states, most of them outside that fit, it misses the free energy's thermal part by 12% on average (about 13-fold in a rate at 280 °C), and by far more with bulky ligands, so it's shifted to match a like calculated state where there is one. Every site is taken to cover 0.2 nm², to match the calculated one, to ignore its neighbours and to trap each molecule that strikes it while it's empty. Desorption follows from that by detailed balance. “At once” marks a constant over kT/h, about 10¹³ s⁻¹, where this theory fails and no spread is given. A reaction's rate is how fast an unreacted site is converted for good, if that were its only reaction. A product can fall back until its by-product leaves, or until a further step uses it up, which is assumed to take a second. Only the time that a site spends unreacted is counted, so a rate can exceed that step's. A layer's group that leaves as a molecule counts as lost only once it's in the gas. An H atom that splits off an arriving molecule on a metal is assumed not to return. The rate includes the wait for a molecule, so it can't exceed the collisions, and methods that all reach that limit may still differ on the barrier. Tunnelling, other conformers and a weakly bound molecule's free gliding are left out, so the spread isn't the whole error. These are single steps on an ideal face, and not rates of growth.", "celsius": [150, 250, 350], "pressures_Pa": {"precursor": 10, "inhibitor": 100, "co-reactant": 100}}, "surfaces": {"Cu(111)": {"is": "bare Cu(111)", "work_function_eV": {"r²SCAN+rVV10": 4.93}}, "SiOCH": {"is": "methylated amorphous SiO₂ (a model of SiOCH), with 2.8 Si–CH₃ and 1.4 OH per nm²", "note": "This is one patch of 1.5 nm² of one glass, whose sites differ from each other and from other patches'. It has strained small rings, and hollows about 5 Å deep. Its methyls are all on top, where a real low-k film also has them inside, and often pores.", "slab's_band_edges_from_the_vacuum_eV": {"r²SCAN+rVV10": {"highest_filled": -7.73, "lowest_empty": -1.43}, "HSE06-D3(BJ)": {"highest_filled": -8.57, "lowest_empty": -1.24}}}}, "precursor_on_the_clean_surfaces": {"Cu(111)": {"cell": "0.88 nm², 64 atoms before the gas, 4×4 k-points and 540 eV", "whole_molecule": {"held_by": "9 bonds between its O and the face's Cu and 1 bond between its Ru and the face's Cu", "shortest_distances_Å": {"its O to the face's Cu": 1.97, "its Ru to the face's Cu": 2.66}, "its_most_stretched_bond": "Ru–O, by 14%", "bader_charge_of_the_bound_molecule_e": -1.94, "binding_energy_eV": {"r²SCAN+rVV10": -3.62, "rev-vdW-DF2": -2.58, "optB88-vdW": -2.7, "spread": "1.04 eV (29%)"}, "vibrations": "calculated", "desorption": {"log10_prefactor_per_second_at_250_C": 16.9, "log10_rate_constant_per_second": {"r²SCAN+rVV10": [-25.5, -17.4, -11.9], "rev-vdW-DF2": [-13.1, -7.3, -3.5], "optB88-vdW": [-14.5, -8.4, -4.4], "spread": [12.4, 10.1, 8.4]}}}, "fastest_reaction_by_r²SCAN+rVV10_at_250_C": {"equation": "RuO₄ → RuO₃* + O*", "doubts": ["Some of these results are doubtful; see the notes after them."], "sort": "scission of its Ru–O bond", "lengths_at_its_top_Å": {"Ru–O, parting": 2.71}, "bader_charge_of_the_gas's_atoms_at_its_end_e": -2.28, "reaction_energy_eV": {"r²SCAN+rVV10": -3.31, "rev-vdW-DF2": -2.19, "optB88-vdW": -2.28, "spread": "1.12 eV (34%)"}, "vibrations": "calculated", "log10_prefactor_per_second_at_250_C": 13.0, "notes_on_the_results": {"doubts": ["By r²SCAN+rVV10 at 250 °C its product mostly falls back, so its rate rests on the assumed further step, and would be higher if that is quicker, as when its parts move apart on the metal or one of them desorbs.", "One of its bonds parts where no saddle was located, so its saddle is that of another stage.", "Its reaction energy is that of a lower form of the product, to which no way was calculated."]}}}, "SiOCH": {"cell": "1.45 nm², 109 atoms before the gas, 1×1 k-points and 540 eV", "doubts": ["Some of these results are doubtful; see the notes after them."], "whole_molecule": {"held_by": "1 hydrogen bond between its O and the face's H", "shortest_distances_Å": {"its O to the face's H": 2.04}, "bader_charge_of_the_bound_molecule_e": -0.03, "binding_energy_eV": {"r²SCAN+rVV10": -0.6, "rev-vdW-DF2": -0.48, "optB88-vdW": -0.69, "HSE06-D3(BJ)": -0.7, "ωB97M-V": -0.58, "spread": "0.22 eV (37%)"}, "vibrations": "calculated", "desorption": {"log10_prefactor_per_second_at_250_C": 15.4, "log10_rate_constant_per_second": {"r²SCAN+rVV10": [9.5, 10.7, 11.4], "rev-vdW-DF2": [11.0, 11.9, 12.5], "optB88-vdW": [8.5, 9.8, 10.7], "HSE06-D3(BJ)": [8.4, 9.8, 10.6], "ωB97M-V": [9.8, 10.9, 11.6], "spread": [2.6, 2.1, 1.9]}}}, "fastest_reaction_by_r²SCAN+rVV10_at_250_C": {"equation": "C–H* + RuO₄ → C–(RuO₄·H)*", "doubts": ["Some of these results are doubtful; see the notes after them."], "sort": "addition of the face's C–H to two of its oxo ligands", "lengths_at_its_top_Å": {"C–H, parting": 1.49, "H–O, forming": 1.12, "O–C, forming": 2.27}, "bader_charge_of_the_gas's_atoms_at_its_end_e": -1.21, "reaction_energy_eV": {"r²SCAN+rVV10": -1.36, "rev-vdW-DF2": -1.07, "optB88-vdW": -1.23, "HSE06-D3(BJ)": -2.16, "ωB97M-V": -2.54, "spread": "1.47 eV (108%)"}, "vibrations": "calculated", "log10_prefactor_per_second_at_250_C": 11.5, "notes_on_the_results": {"doubts": ["Its reaction energy is that of a lower form of the product, to which no way was calculated."]}}, "other_reactions": [{"equation": "O–H* + RuO₄ → O–RuO₃(OH)*", "r²SCAN+rVV10": {"reaction_energy_eV": 0.54}, "notes_on_the_results": {"doubts": ["At 250 °C its product mostly falls back."]}}], "notes_on_the_results": {"doubts": ["The search for poses also met a reacted state at about -1.7 eV in r²SCAN+rVV10, below the bound molecule and every product on the surface that is given. No path to it is given, so the molecule may be held more firmly than these values and rates suggest."]}}}, "inhibitor_on_the_clean_surfaces": {"Cu(111)": {"cell": "1.48 nm², 108 atoms before the gas, 3×3 k-points and 510 eV", "whole_molecule": {"held_by": "1 bond between its S and the face's Cu", "shortest_distances_Å": {"its S to the face's Cu": 2.34}, "bader_charge_of_the_bound_molecule_e": 0.02, "binding_energy_eV": {"r²SCAN+rVV10": -1.64, "rev-vdW-DF2": -1.28, "optB88-vdW": -1.46, "spread": "0.36 eV (22%)"}, "vibrations": "calculated", "desorption": {"log10_prefactor_per_second_at_250_C": 19.1, "log10_rate_constant_per_second": {"r²SCAN+rVV10": [-0.1, 3.6, 6.1], "rev-vdW-DF2": [4.2, 7.0, 9.0], "optB88-vdW": [2.0, 5.3, 7.5], "spread": [4.3, 3.4, 2.9]}}}, "fastest_reaction_by_r²SCAN+rVV10_at_250_C": {"equation": "OctSH → C₈H₁₇S* + H*, by S–H scission", "doubts": ["Some of these results are doubtful; see the notes after them."], "sort": "scission of its S–H bond", "lengths_at_its_top_Å": {"S–H, parting": 1.71}, "bader_charge_of_the_gas's_atoms_at_its_end_e": -0.72, "reaction_energy_eV": {"r²SCAN+rVV10": -2.4, "rev-vdW-DF2": -1.78, "optB88-vdW": -1.88, "spread": "0.62 eV (26%)"}, "vibrations": "calculated", "log10_prefactor_per_second_at_250_C": 13.4, "notes_on_the_results": {"doubts": ["Its reaction energy is that of a lower form of the product, to which no way was calculated."]}}, "other_reactions": [{"equation": "OctSH → SH* + C₈H₁₇*", "r²SCAN+rVV10": {"reaction_energy_eV": -1.76}, "notes_on_the_results": {"doubts": ["At 250 °C its product mostly falls back."]}}]}, "SiOCH": {"cell": "2.90 nm², 218 atoms before the gas, 1×1 k-points and 540 eV", "whole_molecule": {"held_by": "1 hydrogen bond between its S and the face's H", "shortest_distances_Å": {"its S to the face's H": 2.23}, "bader_charge_of_the_bound_molecule_e": 0.05, "binding_energy_eV": {"r²SCAN+rVV10": -0.89, "rev-vdW-DF2": -0.84, "optB88-vdW": -1.14, "HSE06-D3(BJ)": -1.01, "ωB97M-V": -0.92, "spread": "0.30 eV (34%)"}, "vibrations": "calculated", "desorption": {"log10_prefactor_per_second_at_250_C": 18.7, "log10_rate_constant_per_second": {"r²SCAN+rVV10": [9.5, 11.3, 12.5], "rev-vdW-DF2": [10.1, 11.7, 12.8], "optB88-vdW": [6.5, 8.8, 10.4], "HSE06-D3(BJ)": [8.0, 10.1, 11.5], "ωB97M-V": [9.1, 11.0, 12.2], "spread": [3.6, 2.9, 2.4]}}}, "fastest_reaction_by_r²SCAN+rVV10_at_250_C": {"equation": "OH* + OctSH → C₈H₁₇S* + H₂O", "sort": "condensation of its S–H with the face's O–H group", "lengths_at_its_top_Å": {"S–H, parting": 1.75, "Si–O, parting": 1.8, "H–O, forming": 1.13, "Si–S, forming": 2.4}, "reaction_energy_with_the_by_product_in_the_gas_eV": {"r²SCAN+rVV10": 0.14, "rev-vdW-DF2": 0.12, "optB88-vdW": -0.17, "HSE06-D3(BJ)": -0.08, "ωB97M-V": 0.02, "spread": "0.31 eV (221%)"}, "desorption_barrier_of_the_by_product_eV": {"r²SCAN+rVV10": 0.22, "rev-vdW-DF2": 0.13, "optB88-vdW": 0.17, "HSE06-D3(BJ)": 0.13, "ωB97M-V": 0.15, "spread": "0.09 eV (41%)"}, "vibrations": "calculated", "log10_prefactor_per_second_at_250_C": 11.2}, "other_reactions": [{"equation": "OctSH → C₈H₁₇S* + H*, by S–H scission, opening one of the face's Si–O bonds", "r²SCAN+rVV10": {"reaction_energy_eV": -0.59}, "notes_on_the_results": {"doubts": ["At 250 °C its product mostly falls back."]}}]}}, "inhibitor_layers": {"Cu(111)": {"form": "a layer of C₈H₁₇S from OctSH, held by S–Cu bonds (OctSH → C₈H₁₇S* + ½ H₂)", "molecules_in_the_cell": 9, "molecules_per_nm2": 6.1, "height_Å": 13.0, "bonds_to_the_face": {"S–Cu": {"for_each_molecule": 3.0, "mean_Å": 2.31}}, "share_of_the_face_hidden_from_above": 0.98, "widest_opening_from_above_Å": 0.4, "widest_opening_with_one_missing_Å": 2.4, "energy_of_adding_the_first_eV": {"r²SCAN+rVV10": -2.06, "rev-vdW-DF2": -1.6, "optB88-vdW": -1.74, "spread": "0.46 eV (22%)"}, "loss_by_heat": {"equation": "C₈H₁₇S* → C₈H₁₇* + S*", "doubts": ["Some of these results are doubtful; see the notes after them."], "reaction_energy_eV": {"r²SCAN+rVV10": 1.44, "rev-vdW-DF2": 1.32, "optB88-vdW": 1.26, "spread": "0.18 eV (12%)"}, "vibrations": "calculated and estimated", "log10_rate_of_crossing_its_top_per_molecule_per_second": {"r²SCAN+rVV10": [-5.2, -1.7, 0.6], "rev-vdW-DF2": [-3.6, -0.5, 1.7], "optB88-vdW": [-3.3, -0.2, 1.9], "spread": [1.9, 1.5, 1.3]}, "notes_on_the_results": {"doubts": ["By r²SCAN+rVV10 at 250 °C its product mostly falls back, so its rate of crossing is an upper limit on its decomposing by this path.", "In C₈H₁₇S* → C₈H₁₇* + S* nothing was followed to the gas. Its products lie where the path ended, which may be far above their lowest places. So the molecule may decompose nearly as fast as it crosses that top."]}}, "loss_by_H₂": {"equation": "C₈H₁₇S* + H₂ → OctSH + H*", "note": "In r²SCAN+rVV10 its top is crossed far faster than this, and the rate is set by the escape of what leaves.", "reaction_energy_with_the_by_product_adsorbed_eV": {"r²SCAN+rVV10": 0.74, "rev-vdW-DF2": 0.75, "optB88-vdW": 0.77, "spread": "0.03 eV (4%)"}, "reaction_energy_with_the_by_product_in_the_gas_eV": {"r²SCAN+rVV10": 2.4, "rev-vdW-DF2": 2.11, "optB88-vdW": 2.6, "spread": "0.49 eV (20%)"}, "the_same_with_the_product_settled_to_a_lower_form_which_the_rates_do_not_use_eV": {"r²SCAN+rVV10": 2.12, "rev-vdW-DF2": 1.88, "optB88-vdW": 2.39, "spread": "0.51 eV (24%)"}, "vibrations": "calculated", "notes_on_the_results": {"doubts": ["This is of H₂'s binding. No bound state of the whole molecule was found."]}}}, "SiOCH": {"no_layer": "No layer was built, since by r²SCAN+rVV10 the whole molecule leaves within a second even at 100 °C, and no reaction that was found would leave a lasting product within an hour at 1 kPa and up to 400 °C."}}, "precursor_on_a_full_layer": {"Cu(111)": {"note": "These take the layer as given, though r²SCAN+rVV10 doesn't show it to stay at 350 °C.", "cell": "1.48 nm², with 342 atoms in the slab and its layer, 2×2 k-points and a cutoff of 540 eV", "whole_molecule": {"held_by": "no bond or hydrogen bond, going by distances", "shortest_distances_Å": {"its O to an inhibitor's H": 2.5}, "height_of_its_Ru_above_the_undisturbed_layer's_highest_heavy_atom_Å": 3.0, "bader_charge_of_the_bound_molecule_e": -0.34, "binding_energy_eV": {"r²SCAN+rVV10": -0.73, "rev-vdW-DF2": -0.65, "optB88-vdW": -0.78, "spread": "0.13 eV (18%)"}, "vibrations": "estimated", "desorption": {"log10_prefactor_per_second_at_250_C": 15.4, "log10_rate_constant_per_second": {"r²SCAN+rVV10": [8.1, 9.5, 10.4], "rev-vdW-DF2": [8.9, 10.2, 11.0], "optB88-vdW": [7.4, 8.9, 10.0], "spread": [1.5, 1.3, 1.0]}}}}}, "precursor_on_a_layer_with_one_molecule_missing": {"Cu(111)": {"note": "These take the layer as given, though r²SCAN+rVV10 doesn't show it to stay at 350 °C.", "cell": "1.48 nm², with 316 atoms in the slab and its layer, 2×2 k-points and a cutoff of 540 eV", "not_searched": ["No further reaction was searched, since in the learned potential the precursor reacts freely with the face itself."], "whole_molecule": {"held_by": "bonding of its O to the face's Cu", "shortest_distances_Å": {"its O to the face's Cu": 1.91}, "height_of_its_Ru_above_the_undisturbed_layer's_highest_heavy_atom_Å": -9.1, "bader_charge_of_the_bound_molecule_e": -1.52, "binding_energy_eV": {"r²SCAN+rVV10": -3.18, "rev-vdW-DF2": -2.41, "optB88-vdW": -2.65, "spread": "0.77 eV (24%)"}, "vibrations": "estimated", "desorption": {"log10_prefactor_per_second_at_250_C": 17.0, "log10_rate_constant_per_second": {"r²SCAN+rVV10": [-20.7, -13.5, -8.6], "rev-vdW-DF2": [-11.6, -6.1, -2.4], "optB88-vdW": [-14.4, -8.4, -4.3], "spread": [9.1, 7.4, 6.2]}}}, "fastest_reaction_by_r²SCAN+rVV10_at_250_C": {"equation": "RuO₄ → RuO₃* + O*", "doubts": ["Some of these results are doubtful; see the notes after them."], "sort": "scission of its Ru–O bond", "lengths_at_its_top_Å": {"Ru–O, parting": 2.44}, "reaction_energy_eV": {"r²SCAN+rVV10": -2.62, "rev-vdW-DF2": -1.76, "optB88-vdW": -2.0, "spread": "0.86 eV (33%)"}, "vibrations": "from the clean face and estimated", "log10_prefactor_per_second_at_250_C": 13.2, "notes_on_the_results": {"doubts": ["By r²SCAN+rVV10 at 250 °C its product mostly falls back, so its rate rests on the assumed further step, and would be higher if that is quicker, as when its parts move apart on the metal or one of them desorbs.", "Its saddle wasn't followed down to the reactants and the products.", "The single point of the reaction's top lies 0.11 eV below the run that made its structure, so the two are probably in different electronic states."]}}}}, "comparison": {"about": "These are calculated steps on ideal slabs, and no forecast of whether or where a film grows, even where the methods agree. A rule that we built on such steps called 22 of 50 published cases of selective deposition rightly (44%), where always saying “no selectivity” gets 25. What follows comes from the same states as the rates above. The precursor's uptake is how often an empty site gains it for at least a second. Where the bound molecule stays that long, every collision is assumed to count, less any that a calculated saddle before that state turns back. Otherwise it's the collisions times the chance of its likeliest reaction that leaves its central atom there. It has a range where a product can fall back or carry that atom off, or where the whole molecule, if it ignored its neighbours, would fill most sites but leaves within a second, as the further step that uses that state up takes a second or no time. Where r²SCAN+rVV10 has a by-product leave within that second, its calculated exit is the further step, and gives no range. By our own criterion the inhibitor stays where a lone molecule takes the layer's form within 100 s at 100 Pa, and then can't return to the gas within a second. A form that loses an H to a metal, or an acidic one to a bare metallic nitride's N or a metal's adsorbed O (whose hop to the metal is assumed), stays instead unless it's over 0.2 eV uphill in free energy, with that H adsorbed or gone as H₂ at 0.1 Pa, and always where we lack the H's energy. The layer is then taken to be complete, unless heat removes one of its molecules, or takes one over the top of a scission on a metal (other than a β hydrogen's), within a second, which may only thin it, and the precursor then has no rate. Nor has it where a form that wouldn't last crosses such a top, or loses one of two fragments other than H, sooner than it returns to the gas. Otherwise, where no form stays the surface is taken to be clean, though a few molecules may still break there, and where only another form does, whose layer wasn't calculated, the precursor has no rate. A layer is full by our own cut-off on what a further molecule gains, and a missing molecule's site is as it was before the inhibitor came. Further bonds, cross-links and reactions of a molecule's leftover ligands are left out, and only a few sorts of loss were searched. A form that has given off a by-product is assumed not to return, though on a hydroxylated oxide it might, by taking a neighbouring OH's proton.", "the_inhibitor's_fate": {"Cu(111)": {"r²SCAN+rVV10": ["stays", "stays", "may decompose"], "rev-vdW-DF2": ["stays", "stays unless it decomposes", "may decompose"], "optB88-vdW": ["stays", "stays", "may decompose"]}, "SiOCH": {"r²SCAN+rVV10": ["reacts too slowly to stay", "reacts too slowly to stay", "reacts too slowly to stay"], "rev-vdW-DF2": ["reacts too slowly to stay", "reacts too slowly to stay", "reacts too slowly to stay"], "optB88-vdW": ["reacts too slowly to stay", "reacts too slowly to stay", "reacts too slowly to stay"], "HSE06-D3(BJ)": ["reacts too slowly to stay", "reacts too slowly to stay", "reacts too slowly to stay"], "ωB97M-V": ["reacts too slowly to stay", "reacts too slowly to stay", "reacts too slowly to stay"]}}, "log10_of_the_precursor's_uptake_on_Cu(111)_over_that_on_SiOCH": {"without the inhibitor": {"r²SCAN+rVV10": [13.2, 11.5, 10.2], "rev-vdW-DF2": [13.8, 11.9, 10.6], "optB88-vdW": [12.0, 9.5]}}, "at_250_C": {"the inhibitor": "By r²SCAN+rVV10, on Cu(111) the inhibitor stays, and on SiOCH it reacts too slowly to stay. On Cu(111) heat breaks up a better-held molecule of the layer in very roughly 10^2 s (C₈H₁₇S* → C₈H₁₇* + S*, +1.4 eV), though its fragments lie so high, where its path ended, that they would nearly always rejoin. What that leaves can differ from the calculated gap.", "without the inhibitor": "By r²SCAN+rVV10, on Cu(111) the precursor binds by 3.6 eV and stays, and is assumed to be taken up at every collision, which is an upper limit, as any barrier on its way in is left out. On SiOCH the precursor is taken up by reacting (C–H* + RuO₄ → C–(RuO₄·H)*), at about 10^-7 s⁻¹. On SiOCH a reaction whose path wasn't found could be faster. Its calculated uptake is at least tenfold faster on Cu(111) by all 3 methods."}}, "run_times": {"about": "Measured hours of all the calculations that this pair draws on, most of which other records share. A card is a GPU.", "programs": ["dft", "dft", "PET-MAD-S 1.6.0", "dft-python", "simple-dftd3 1.7"], "r²SCAN+rVV10": {"core_hours": 4518.25}, "rev-vdW-DF2": {"core_hours": 501.84}, "optB88-vdW": {"core_hours": 419.89}, "HSE06-D3(BJ)": {"core_hours": 52.37, "card_hours": 0.05}, "ωB97M-V": {"core_hours": 172.07, "card_hours": 0.11}, "searches, and other runs": {"core_hours": 1051.23, "card_hours": 0.27}}}